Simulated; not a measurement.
{"formula": "Zr2PtSi2", "space_group": "C2/m", "property": "optical response and colour of a metal", "method": {"name": "r²SCAN", "program": "dft", "known_error": "In our tests on 21 metals, its reflectance near 633 nm missed the measured one by 4 percentage points in the median, but by 19 to 28 in copper, TiN and AuAl₂, and in an earlier test by 38 in VN."}, "notes": ["The spectrum is that of independent particles, without local fields or spin–orbit coupling. The free electrons' damping isn't calculated, but taken as 0.1 eV. The transitions between bands are smeared by 0.1 eV, and their lifetimes, which would smooth peaks and dips, are left out.", "A reflectance is a flat surface's at normal incidence, and the colour is that of its mirror reflection in daylight. They and ε are means over polarisations. The film is free-standing and has that mean ε, and the sunlight is AM1.5G. The sphere is far smaller than the wavelength, and a value for a range is a mean over photon energy.", "The lowest plasmon is taken as the first energy at which ε₁ rises through zero with an ε₂ under 2, or under 5 if that zero is sharp. The strongest peak of energy loss can lie far higher. Over 8 eV ε₁ often grazes zero, so the plasmon can be many eV wide, and another zero could have counted. Its energy hasn't been tested against measurement."], "structure": {"cell": {"a": 10.202, "b": 3.968, "c": 9.568, "beta": 117.95}, "sites": [["Zr", "4i", 0.0111, 0, 0.1837], ["Zr", "4i", 0.1893, 0, 0.602], ["Pt", "4i", 0.2835, 0, 0.1451], ["Si", "4i", 0.3681, 0, 0.9359], ["Si", "4i", 0.4739, 0, 0.612]], "relaxed_in": "r²SCAN", "starting_structure": "a calculated one from the Alexandria database"}, "values": {"unscreened_plasma_energy_of_free_electrons_eV": 2.88, "least_unscreened_plasma_energy_over_polarisations_eV": 2.71, "polarisation_of_plasmon_and_onset": "in the direction in which the crystal conducts best", "lowest_plasmon_eV": 18.67, "interband_onset_eV": null, "reflectance_percent": {"450 nm": 45, "550 nm": 50, "633 nm": 51, "650 nm": 51}, "permittivity_at_633_nm": {"ε1": 5.0, "ε2": 21}, "interband_ε2": {"0.5 eV": 60, "0.75 eV": 33, "1 eV": 25, "1.25 eV": 26, "1.5 eV": 24, "2 eV": 21, "3 eV": 14, "5 eV": 10}, "colour_CIELAB": {"L*": 76, "a*": 0, "b*": 5, "C*": 5}, "sunlight_absorbed_by_an_opaque_piece_percent": 47, "daylight_through_a_10_nm_film_percent": 24, "width_of_hyperbolic_range_eV": 0.0, "absorption_of_a_small_sphere_in_water_um2_per_um3": {"400 to 700 nm": 13, "700 to 1350 nm": 4.9}, "mean_interband_ε2_from_800_to_2500_nm": 31}, "ground_state": {"method": "r²SCAN", "program": "dft", "energy_above_hull_meV_per_atom": 40, "magnetic_order": "none"}, "notes_on_the_results": {"notes": ["The free electrons' plasma energy is 2.88 eV (3.1 at 29° from a, 2.8 along b and 2.7 at 57° from c). The plasmon is given for light polarised in the direction in which the crystal conducts best. That polarisation's ε₁ first rises through zero at 1.07 eV, but with an ε₂ of 25 that is too damped to count as a plasmon. The lowest zero that is sharp, or has little loss, is the plasmon at 18.67 eV.", "For light polarised in the direction in which the crystal conducts best, the ε₂ of the transitions between bands is already over 1 at 0.3 eV, the lowest energy that is looked at, so no onset is given. A clear window, in which it stays under 1 just above the plasmon, is looked for only where the plasmon lies under 5 eV.", "At 633 nm, depending on the polarisation, the reflectance runs from 45 to 55%, a contrast of 9 points by the unrounded values.", "The absorption of a small sphere of it in water has no strong, clear peak between 0.5 and 5 eV, but rises to 44 μm² per μm³ by 5 eV. The sphere's plasmon needs ε₁ near −3.5 and a small ε₂.", "From 5.19 eV to 6.67 eV, ε₁ is negative for one polarisation and positive for another, and that is the widest of several such stretches. But to count as hyperbolic it has to be larger in size than ε₂ in both, and no such range is 0.05 eV wide. Within that stretch it comes nearest at 5.71 eV, where ε is −1.4 + 10i nearly perpendicular to the ab plane and 1.4 + 10i at 9° from a.", "The remaining notes are on the crystal's structure and ground state.", "Another structure of this formula, one from Alexandria in space group Immm, lies 6 meV per atom below the crystal."]}, "run_times": {"this_property": ["r²SCAN single point with independent-particle optics (10 atoms, 450 k-points, 132 bands, k·p interpolation between the k-points): 43 s on 16 vCPUs (AMD EPYC)."]}}